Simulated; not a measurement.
{"formula": "Sr3ZnNiO6", "space_group": "R-3c", "property": "phonon spectrum", "method": {"name": "harmonic phonons by finite displacements in r²SCAN+U", "program": "The DFT code for the forces and phonopy 4.13 for the interpolation, with our own scripts for the force constants and sums", "known_error": "In our tests of r²SCAN on insulators without moments, the highest optical frequency at Γ, without any longitudinal shift, was typically 1.3% from the measured one (91 crystals) and the entropy at 298 K 1.2% (62), with nine in ten within about 6 and 4%, but one soft polar mode was 30% too low."}, "notes": ["The force constants are from frozen waves at 4 distinct wavevectors, on a superlattice that is at least 13 Å across.", "The LO–TO splitting is from Born charges and ε∞ found by perturbation theory with r²SCAN+U.", "The optical frequencies at Γ are without the shift of the longitudinal modes.", "The sums over the modes are given whether or not the crystal survives to each temperature, and leave out anharmonicity and thermal expansion.", "An instability between the calculated wavevectors could be missed, as could a weak one to a uniform strain.", "The Debye temperature is that of a Debye spectrum with the same mean frequency, and can lie far from the usual one, which rests on the sound waves.", "The dispersion's lines are in the reciprocal axes of the conventional cell, and run from Γ up to the wave that doubles the primitive cell. A point with * is interpolated, which is least sure for the lowest branches, and can make a real mode imaginary. At ζ = 0 the longitudinal modes have their shift for that direction.", "Wavevectors q are in the reciprocal axes of the conventional cell.", "The remaining notes are on the crystal's structure and ground state.", "In a compound of low-spin Fe, Co or Ni without moments, the gap in r²SCAN+U can be too wide as well as too narrow."], "values": {"has_imaginary_modes": false, "highest_frequency_cm-1": 617, "optical_frequencies_at_gamma_cm-1": [116, 116, 119, 120, 124, 124, 131, 133, 133, 147, 147, 149, 169, 169, 173, 175, 178, 178, 204, 204, 205, 205, 220, 220, 225, 225, 229, 235, 245, 258, 258, 258, 265, 304, 326, 334, 334, 387, 387, 403, 403, 412, 412, 416, 430, 430, 443, 443, 461, 487, 500, 503, 503, 515, 515, 523, 523, 524, 538, 551, 551, 584, 599], "highest_longitudinal_frequency_at_gamma_cm-1": 617, "frequencies_at_zone_boundary_cm-1": {"q = (0, 1/2, 1)": [77, 90, 98, 107, 108, 109, 114, 115, 122, 123, 133, 142, 147, 147, 153, 161, 163, 170, 171, 176, 180, 191, 197, 207, 208, 211, 212, 222, 225, 226, 238, 245, 259, 264, 271, 286, 314, 325, 332, 340, 385, 387, 395, 408, 409, 411, 427, 436, 436, 440, 446, 471, 488, 491, 498, 498, 512, 524, 528, 530, 532, 549, 584, 586, 600, 605], "q = (1/2, 0, 1/2)": [80, 80, 90, 90, 120, 120, 125, 125, 128, 128, 132, 132, 145, 145, 153, 153, 162, 162, 170, 170, 184, 184, 197, 197, 216, 216, 225, 225, 233, 233, 237, 237, 242, 242, 296, 296, 319, 319, 359, 359, 365, 365, 408, 408, 412, 412, 430, 430, 437, 437, 450, 450, 491, 491, 507, 507, 513, 513, 532, 532, 534, 534, 589, 589, 593, 593], "q = (0, 0, 3/2)": [108, 108, 108, 108, 114, 114, 122, 122, 122, 122, 142, 142, 142, 142, 150, 150, 172, 172, 172, 172, 176, 176, 208, 208, 208, 208, 212, 212, 224, 224, 245, 245, 245, 245, 271, 271, 329, 329, 367, 367, 367, 367, 409, 409, 409, 409, 431, 431, 431, 431, 442, 442, 494, 494, 494, 494, 496, 496, 559, 559, 574, 574, 574, 574, 593, 593]}, "dispersion_cm-1": {"(ζ, 0, 0)": {"ζ = 0": [0, 0, 0, 116, 116, 119, 120, 124, 124, 131, 133, 133, 147, 148, 149, 169, 169, 173, 175, 178, 179, 204, 205, 205, 210, 220, 225, 225, 229, 235, 245, 258, 258, 258, 265, 298, 304, 326, 334, 334, 387, 389, 403, 403, 412, 412, 416, 430, 430, 443, 450, 461, 487, 500, 503, 503, 515, 523, 523, 524, 530, 538, 551, 585, 599, 617], "ζ = 3/4*": [76, 91, 95, 96, 108, 118, 119, 121, 124, 125, 131, 137, 143, 158, 159, 160, 161, 168, 173, 174, 187, 188, 199, 202, 206, 209, 209, 218, 219, 225, 236, 251, 261, 270, 272, 282, 317, 331, 332, 336, 386, 389, 397, 398, 414, 417, 427, 433, 435, 436, 448, 471, 487, 489, 493, 501, 505, 512, 528, 534, 548, 565, 581, 587, 598, 599], "ζ = 3/2": [77, 90, 98, 107, 108, 109, 114, 115, 122, 123, 133, 142, 147, 147, 153, 161, 163, 170, 171, 176, 180, 191, 197, 207, 208, 211, 212, 222, 225, 226, 238, 245, 259, 264, 271, 286, 314, 325, 332, 340, 385, 387, 395, 408, 409, 411, 427, 436, 436, 440, 446, 471, 488, 491, 498, 498, 512, 524, 528, 530, 532, 549, 584, 586, 600, 605]}, "(ζ, ζ, 0)": {"ζ = 0": [0, 0, 0, 116, 116, 119, 120, 124, 124, 131, 133, 133, 147, 148, 149, 169, 169, 173, 175, 178, 179, 204, 205, 205, 210, 220, 225, 225, 229, 235, 245, 258, 258, 258, 265, 298, 304, 326, 334, 334, 387, 389, 403, 403, 412, 412, 416, 430, 430, 443, 450, 461, 487, 500, 503, 503, 515, 523, 523, 524, 530, 538, 551, 585, 599, 617], "ζ = 1/3*": [60, 79, 102, 110, 110, 114, 118, 123, 123, 130, 130, 138, 142, 144, 152, 155, 166, 168, 175, 179, 187, 188, 192, 200, 204, 212, 215, 222, 228, 230, 239, 260, 264, 266, 269, 283, 318, 323, 330, 339, 387, 388, 394, 405, 406, 417, 423, 430, 436, 441, 448, 469, 488, 490, 499, 502, 508, 524, 524, 531, 539, 545, 575, 586, 600, 609], "ζ = 1/2": [77, 90, 98, 107, 108, 109, 114, 115, 122, 123, 133, 142, 147, 147, 153, 161, 163, 170, 171, 176, 180, 191, 197, 207, 208, 211, 212, 222, 225, 226, 238, 245, 259, 264, 271, 286, 314, 325, 332, 340, 385, 387, 395, 408, 409, 411, 427, 436, 436, 440, 446, 471, 488, 491, 498, 498, 512, 524, 528, 530, 532, 549, 584, 586, 600, 605]}, "(0, 0, ζ)": {"ζ = 0": [0, 0, 0, 116, 116, 119, 120, 124, 124, 132, 133, 133, 147, 147, 150, 169, 169, 173, 175, 178, 178, 204, 204, 205, 205, 220, 220, 225, 225, 229, 235, 245, 258, 258, 265, 304, 326, 334, 334, 342, 387, 387, 403, 403, 412, 412, 416, 430, 430, 443, 443, 464, 487, 503, 503, 515, 515, 523, 523, 524, 538, 551, 551, 585, 599, 604], "ζ = 3/4*": [66, 66, 97, 97, 109, 115, 115, 127, 127, 128, 136, 138, 143, 143, 158, 161, 167, 167, 176, 176, 192, 192, 192, 204, 204, 211, 211, 216, 219, 226, 226, 237, 266, 266, 266, 301, 311, 334, 343, 343, 372, 372, 406, 406, 416, 416, 429, 429, 441, 441, 450, 461, 491, 491, 497, 497, 511, 511, 528, 532, 532, 577, 577, 590, 592, 594], "ζ = 3/2": [108, 108, 108, 108, 114, 114, 122, 122, 122, 122, 142, 142, 142, 142, 150, 150, 172, 172, 172, 172, 176, 176, 208, 208, 208, 208, 212, 212, 224, 224, 245, 245, 245, 245, 271, 271, 329, 329, 367, 367, 367, 367, 409, 409, 409, 409, 431, 431, 431, 431, 442, 442, 494, 494, 494, 494, 496, 496, 559, 559, 574, 574, 574, 574, 593, 593]}}, "density_of_states": {"bin_width_cm-1": 40, "percent_of_modes": [0, 2, 8, 14, 11, 12, 6, 3, 5, 4, 11, 4, 9, 6, 6, 1]}, "mean_frequency_cm-1": 305, "mean_frequency_by_element_cm-1": {"Sr": 154, "Zn": 162, "Ni": 356, "O": 396}, "debye_temperature_of_the_mean_frequency_K": 586, "widest_gap_cm-1": 14, "branch_groups": [{"branches": 52, "range_cm-1": [0, 472], "kinetic_energy_percent": {"O": 46, "Sr": 34, "Zn": 11}}, {"branches": 14, "range_cm-1": [486, 617], "kinetic_energy_percent": {"O": 85, "Ni": 15}}], "zero_point_energy_meV_per_atom": 56.8, "vibrational_free_energy_meV_per_atom": {"50 K": 57, "100 K": 55, "200 K": 45, "298 K": 26, "600 K": -68, "1000 K": -251}, "vibrational_entropy_J_per_K_mol_atoms": {"50 K": 1.2, "100 K": 5.3, "200 K": 14.3, "298 K": 21.8, "600 K": 37.3, "1000 K": 49.7}, "isochoric_heat_capacity_J_per_K_mol_atoms": {"50 K": 3.2, "100 K": 9.2, "200 K": 16.8, "298 K": 20.4, "600 K": 23.6, "1000 K": 24.4}, "isochoric_specific_heat_at_298_K_J_per_g_K": 0.464, "mean_on_site_force_constant_N_per_m": {"Sr": 137, "Zn": 117, "Ni": 531, "O": 164}, "rms_displacement_along_one_axis_at_298_K_Å": {"Sr": 0.073, "Zn": 0.08, "Ni": 0.056, "O": 0.08}, "rms_displacement_along_one_axis_at_0_K_Å": {"Sr": 0.038, "Zn": 0.043, "Ni": 0.033, "O": 0.056}, "rms_displacement_by_axis_at_298_K_Å": {"Sr": {"c": 0.075, "perpendicular to c": 0.072}, "Zn": {"c": 0.067, "perpendicular to c": 0.086}, "Ni": {"c": 0.054, "perpendicular to c": 0.057}, "O": {"c": 0.079, "perpendicular to c": 0.08}}}, "structure": {"cell": {"a": 9.498, "c": 10.833}, "sites": [["Sr", "18e", 0.3652, 0, 0.25], ["Zn", "6a", 0, 0, 0.25], ["Ni", "6b", 0, 0, 0], ["O", "36f", 0.0196, 0.1675, 0.3926]], "relaxed_in": "r²SCAN+U (U = 2.4 eV on Ni)", "starting_structure": "a guess, made by putting other elements into another crystal's structure, and relaxing or resizing it with learned potentials"}, "ground_state": {"method": "r²SCAN+U", "program": "dft", "energy_above_hull_meV_per_atom": 0, "magnetic_order": "none"}, "notes_on_the_results": {"notes": ["The zone's boundary is listed only where a wave doubles the cell. The softest mode there has 78% of its kinetic energy on Sr and 22% on O, and moves the atoms mostly along c."]}, "run_times": {"this_property": ["r²SCAN+U single point (22 atoms, 128 k-points): 33 s on 4 vCPUs (AMD EPYC).", "r²SCAN+U single point, 56 runs: from 11 s (22 atoms, 128 k-points) to 67 s (44 atoms, 64 k-points) on 16 vCPUs (AMD EPYC), summing to 40 min.", "r²SCAN+U DFPT permittivity and Born charges with their ground state (22 atoms, 54 k-points, further k-points of its own for the field's response): 25 s on 16 vCPUs (AMD EPYC).", "phonopy, phonon spectrum and thermal properties from given force constants (22 atoms): 4 s on 4 vCPUs (AMD EPYC).", "phonopy, phonon density of states from given force constants (22 atoms): 3 s on 4 vCPUs (AMD EPYC).", "phonopy, phonon dispersion from given force constants (22 atoms): 3 s on 4 vCPUs (AMD EPYC).", "Together these used 11 vCPU-hours."]}}